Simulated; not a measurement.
{"material": "amorphous SiO₂/largely crystalline HfO₂ with an oxide layer of 75% Ga and 25% Y", "family": "dipole layers between amorphous silica and largely crystalline hafnia", "design": {"dopant": "Ga", "codopant": "Y", "share": 25}, "added_cations_1e14_per_cm2": {"Ga": 5.44, "Y": 1.81}, "method": "Learned potentials made this structure. NEP89 quenched the two films, and PET-MAD relaxed them, and then, with every mass set to 25 u, melted the middle of the stack at 5000 K, held it at 3200 K for 4.5 ps, cooled it to 1400 K in 9 ps and then to 100 K, and relaxed it. r²SCAN at 500 eV (PAW, Γ point, dipole correction) then relaxed it for up to 12 steps, towards 0.12 eV/Å. Atoms tagged 0 stayed where the potentials put them, and those tagged 2 moved as one body. The undoped stacks' and crystalline oxides' values were calculated beforehand in the DFT code, with the same PAW files. A threshold shift is the vacuum step of a blank, which is the same stack with a layer of HfO₂, less this stack's.", "check_against_measurements": "This method missed its check: for six elements, differences between mean shifts were 0.32 V off, where 0.25 was allowed and predicting no change gives 0.44. That supports a large change's direction, and not its size. The other quantities are unchecked. No measured shift was compared for Ga. Measured with Y alone, in other stacks: −0.14 V for 0.1 nm of its oxide, and −0.22 V for 0.7 nm (Zheng et al., IEEE Transactions on Electron Devices, 2022).", "limits": "There is no silicon channel, gate metal or fixed charge, and the layer was put at the interface by hand. The potentials have no explicit long-range electrostatics. PET-MAD's energies favour large dipoles more than r²SCAN's do, so it probably exaggerates differences between layers. The slab's free faces can set its gap. The melt's height is fixed by an assumed volume for each oxide, which the added thickness mostly repeats.", "note": "This is one small glass. Its step scatters from glass to glass by 0.6 to 1.2 V, depending on the layer, so only the mean of many is a prediction. A state's shares are as the DFT code divides it among the atoms, and another division would give other shares.", "zero_of_the_shifts": "The blank only adds HfO₂ to HfO₂, which should shift nothing, yet its vacuum step lies 0.26 ± 0.05 V from that of the stack with no layer, for an unknown cause. So the zero of these shifts is unsure by about that much, and those from the blank were mostly more negative than the measured ones. This layer's mean shift is negative from the blank and positive from the stack with no layer, so the calculation doesn't show which way it moves a threshold.", "threshold_shift_of_all_cells_V": {"mean": -0.03, "standard_error": 0.063, "cells": 128, "mean_from_the_stack_with_no_layer": 0.234}, "r2SCAN": {"vacuum_step_hafnia_less_silica_eV": -0.836, "slab_gap_eV": 4.26, "highest_filled_state_shares": {"O": 0.96, "Si": 0.0, "Hf": 0.04, "Y": 0.0, "Ga": 0.0}, "lowest_empty_state_shares": {"O": 0.6, "Si": 0.04, "Hf": 0.12, "Y": 0.02, "Ga": 0.22}, "threshold_shift_V": -0.191, "largest_force_left_eV_per_angstrom": 0.107, "dopants": {"Ga": {"effective_coordination_number": 3.81, "oxygen_bond_angstrom": 1.838, "share_of_its_oxygens_on_Si": 0.16, "share_of_its_oxygens_on_Hf": 0.63}, "Y": {"effective_coordination_number": 5.43, "oxygen_bond_angstrom": 2.288, "share_of_its_oxygens_on_Si": 0.42, "share_of_its_oxygens_on_Hf": 0.5}}, "Si_O_Si_bridges": 43, "oxygens_on_one_Si": 9, "O_O_bonds": 0}, "structure_from_the_learned_potentials": {"cell_angstrom": [10.5, 10.5, 29.0], "elements": "O Si O Si O O O O O O Si O Si O O O O Si O Si O O O Si O O Si O O O O Si Si Si O O Si O Si O O O O O O O Si Si Si O Si O Si Si O Si O O O O Si O Si Si O O O O O O Si O O Hf O O O O O O O Hf O O Hf O O Hf Hf Hf Hf O O O O O Hf O O O O O Hf O Hf Hf Hf O Hf O Hf Hf O O O Hf O Hf Hf O O O O Hf O O O O O O Hf O O Hf O O Hf O O Hf Hf O O O O O Y Ga O Ga O Ga O O O Ga Ga O O Y O O Ga O", "tags": "10001100010110110101101110011001111100011100111000100111100001000000010011211212221112221112221121211221212112211211211221221222211222112112221111111111111111111111", "positions_angstrom": [[4.859, 4.962, 12.453], [8.499, 0.38, 6.589], [6.005, 5.307, 8.182], [9.253, 5.872, 7.124], [6.554, 2.179, 12.51], [6.81, 3.735, 10.255], [2.183, 1.842, 8.37], [8.112, 10.235, 8.033], [0.698, 2.908, 6.45], [6.116, 9.047, 9.516], [9.8, 2.844, 7.297], [8.432, 5.643, 10.575], [1.046, 1.664, 9.475], [5.594, 0.103, 7.563], [2.354, 1.906, 14.588], [8.288, 0.177, 11.792], [1.512, 9.627, 8.039], [5.324, 8.609, 10.888], [10.091, 1.973, 8.633], [9.256, 6.926, 10.021], [4.41, 4.452, 9.893], [7.318, 10.379, 5.577], [6.781, 1.072, 9.906], [4.175, 5.536, 11.125], [6.471, 8.732, 12.043], [7.854, 5.862, 6.292], [1.434, 7.113, 6.275], [8.81, 8.626, 13.337], [2.48, 8.417, 10.015], [1.994, 0.681, 6.01], [9.397, 4.352, 7.663], [1.062, 6.004, 11.78], [8.081, 9.047, 12.008], [0.86, 2.431, 14.508], [0.09, 4.682, 12.198], [4.774, 7.063, 10.8], [5.011, 2.874, 6.374], [5.503, 6.865, 6.074], [4.252, 7.87, 6.082], [8.699, 8.286, 10.685], [1.811, 9.459, 12.43], [1.597, 0.417, 10.368], [9.069, 6.907, 8.388], [4.816, 9.271, 5.366], [0.277, 6.69, 10.535], [2.547, 5.627, 11.306], [7.895, 4.342, 11.312], [2.5, 8.381, 8.43], [2.096, 2.129, 6.766], [8.59, 2.023, 6.567], [2.503, 9.702, 11.036], [5.71, 4.23, 5.793], [5.738, 3.947, 9.058], [10.458, 3.122, 11.75], [8.847, 2.91, 11.266], [7.372, 1.434, 11.387], [0.967, 2.882, 10.547], [1.685, 7.072, 7.895], [0.053, 6.23, 6.156], [9.991, 10.393, 6.283], [1.025, 9.971, 6.509], [7.815, 4.667, 12.923], [6.66, 10.376, 8.745], [6.28, 5.552, 6.581], [3.852, 8.416, 7.549], [5.303, 1.534, 5.492], [3.381, 3.003, 6.34], [5.571, 2.79, 7.919], [1.128, 8.597, 5.68], [10.482, 1.354, 15.381], [5.718, 0.02, 5.94], [2.946, 6.941, 5.589], [1.008, 10.499, 19.981], [8.119, 9.058, 18.363], [6.39, 9.102, 21.814], [6.282, 4.939, 17.932], [4.632, 7.734, 19.791], [6.388, 3.855, 21.815], [3.6, 7.447, 17.539], [8.141, 3.529, 23.626], [8.14, 8.78, 23.627], [4.638, 4.97, 22.109], [3.21, 8.452, 14.788], [7.229, 2.031, 17.131], [9.828, 1.461, 19.593], [9.889, 9.103, 21.811], [1.147, 1.087, 23.574], [8.139, 10.218, 22.101], [1.17, 3.785, 18.205], [2.772, 1.163, 19.312], [8.158, 4.004, 17.943], [9.892, 1.129, 21.62], [4.641, 1.087, 23.573], [2.886, 3.856, 21.816], [6.452, 10.338, 18.232], [9.993, 8.128, 18.114], [4.64, 10.217, 22.102], [2.206, 2.028, 17.574], [1.137, 3.527, 23.634], [6.419, 7.878, 17.931], [1.009, 6.748, 13.202], [6.389, 6.379, 21.624], [2.889, 7.633, 23.205], [4.524, 10.478, 19.927], [2.889, 2.38, 23.201], [4.73, 9.114, 18.283], [9.89, 2.383, 23.202], [0.487, 3.943, 15.013], [8.942, 1.073, 16.518], [1.135, 8.78, 23.628], [1.139, 4.968, 22.108], [9.959, 6.516, 19.462], [8.155, 7.629, 19.764], [2.892, 1.133, 21.613], [9.841, 2.644, 17.778], [3.079, 6.362, 19.416], [4.635, 3.527, 23.629], [6.356, 6.439, 19.473], [9.34, 5.032, 14.528], [9.892, 3.852, 21.815], [8.132, 1.09, 23.571], [1.212, 5.115, 19.87], [1.145, 6.34, 23.577], [1.138, 10.219, 22.1], [9.746, 0.14, 18.059], [2.894, 6.383, 21.621], [2.888, 9.108, 21.819], [9.889, 6.379, 21.624], [8.141, 6.339, 23.579], [8.143, 5.175, 19.804], [6.42, 1.315, 19.559], [6.388, 1.13, 21.615], [4.64, 8.777, 23.627], [6.39, 7.631, 23.206], [8.199, 10.462, 20.009], [8.368, 9.657, 16.177], [9.89, 7.635, 23.203], [9.966, 5.128, 17.952], [4.679, 5.219, 20.029], [6.387, 2.382, 23.199], [8.141, 4.969, 22.106], [4.64, 6.336, 23.583], [1.381, 7.556, 19.638], [4.799, 2.168, 18.672], [0.652, 9.124, 15.178], [8.03, 2.56, 19.57], [2.35, 0.197, 15.91], [9.392, 8.543, 15.06], [4.978, 3.081, 15.876], [4.665, 4.531, 17.016], [9.314, 6.741, 15.318], [0.98, 9.087, 18.736], [0.183, 2.217, 13.023], [8.149, 4.151, 15.778], [1.131, 2.513, 19.775], [1.627, 8.345, 13.821], [5.346, 1.618, 16.887], [4.487, 0.05, 16.55], [2.985, 4.806, 17.877], [5.848, 3.901, 13.939], [4.158, 9.754, 11.182], [2.552, 9.898, 18.11], [3.822, 7.119, 15.765], [4.706, 5.616, 15.47]]}, "structure_after_r2SCAN": {"cell_angstrom": [10.5, 10.5, 29.0], "elements": "O Si O Si O O O O O O Si O Si O O O O Si O Si O O O Si O O Si O O O O Si Si Si O O Si O Si O O O O O O O Si Si Si O Si O Si Si O Si O O O O Si O Si Si O O O O O O Si O O Hf O O O O O O O Hf O O Hf O O Hf Hf Hf Hf O O O O O Hf O O O O O Hf O Hf Hf Hf O Hf O Hf Hf O O O Hf O Hf Hf O O O O Hf O O O O O O Hf O O Hf O O Hf O O Hf Hf O O O O O Y Ga O Ga O Ga O O O Ga Ga O O Y O O Ga O", "tags": "10001100010110110101101110011001111100011100111000100111100001000000010011211212221112221112221121211221212112211211211221221222211222112112221111111111111111111111", "positions_angstrom": [[4.95, 4.889, 12.391], [8.499, 0.38, 6.589], [6.005, 5.307, 8.182], [9.253, 5.872, 7.124], [6.628, 2.051, 12.486], [6.796, 3.694, 10.23], [2.183, 1.842, 8.37], [8.112, 10.235, 8.033], [0.698, 2.908, 6.45], [6.099, 9.046, 9.505], [9.8, 2.844, 7.297], [8.423, 5.596, 10.538], [1.052, 1.609, 9.458], [5.594, 0.103, 7.563], [2.248, 1.569, 14.328], [8.376, 0.115, 11.718], [1.512, 9.627, 8.039], [5.345, 8.582, 10.892], [10.091, 1.973, 8.633], [9.269, 6.87, 10.0], [4.4, 4.444, 9.858], [7.318, 10.379, 5.577], [6.804, 1.059, 9.886], [4.209, 5.496, 11.121], [6.531, 8.708, 12.01], [7.854, 5.862, 6.292], [1.434, 7.113, 6.275], [8.961, 8.484, 13.164], [2.484, 8.396, 10.012], [1.994, 0.681, 6.01], [9.397, 4.352, 7.663], [1.056, 5.852, 11.717], [8.146, 8.989, 11.923], [0.757, 2.073, 14.392], [0.071, 4.542, 12.148], [4.781, 7.041, 10.81], [5.011, 2.874, 6.374], [5.503, 6.865, 6.074], [4.252, 7.87, 6.082], [8.723, 8.258, 10.576], [1.809, 9.39, 12.436], [1.609, 0.375, 10.368], [9.069, 6.907, 8.388], [4.816, 9.271, 5.366], [0.287, 6.568, 10.483], [2.572, 5.55, 11.302], [7.895, 4.283, 11.249], [2.5, 8.381, 8.43], [2.096, 2.129, 6.766], [8.59, 2.023, 6.567], [2.518, 9.666, 11.049], [5.71, 4.23, 5.793], [5.738, 3.947, 9.058], [10.416, 3.007, 11.666], [8.823, 2.811, 11.13], [7.469, 1.385, 11.338], [1.0, 2.82, 10.533], [1.685, 7.072, 7.895], [0.053, 6.23, 6.156], [9.991, 10.393, 6.283], [1.025, 9.971, 6.509], [7.859, 4.522, 12.848], [6.66, 10.376, 8.745], [6.28, 5.552, 6.581], [3.852, 8.416, 7.549], [5.303, 1.534, 5.492], [3.381, 3.003, 6.34], [5.571, 2.79, 7.919], [1.128, 8.597, 5.68], [10.386, 0.888, 15.11], [5.718, 0.02, 5.94], [2.946, 6.941, 5.589], [0.845, 9.906, 19.628], [7.951, 8.5, 18.015], [6.215, 8.473, 21.459], [6.112, 4.38, 17.636], [4.462, 7.163, 19.448], [6.213, 3.226, 21.46], [3.395, 6.913, 17.214], [7.966, 2.9, 23.271], [7.965, 8.151, 23.272], [4.463, 4.34, 21.754], [3.297, 8.028, 14.482], [7.101, 1.506, 16.782], [9.684, 0.892, 19.266], [9.714, 8.474, 21.456], [0.972, 0.458, 23.219], [7.964, 9.589, 21.746], [0.978, 3.24, 17.82], [2.616, 0.608, 18.989], [7.98, 3.45, 17.675], [9.717, 0.499, 21.265], [4.466, 0.458, 23.218], [2.711, 3.227, 21.461], [6.296, 9.78, 17.883], [9.836, 7.586, 17.774], [4.465, 9.588, 21.747], [2.062, 1.488, 17.241], [0.962, 2.898, 23.279], [6.236, 7.32, 17.584], [0.95, 6.553, 13.142], [6.214, 5.75, 21.269], [2.714, 7.004, 22.851], [4.368, 9.904, 19.586], [2.714, 1.751, 22.846], [4.566, 8.568, 17.945], [9.714, 1.753, 22.847], [0.418, 3.516, 15.106], [8.807, 0.558, 16.191], [0.96, 8.151, 23.273], [0.964, 4.338, 21.754], [9.798, 5.958, 19.115], [7.985, 7.03, 19.388], [2.717, 0.504, 21.259], [9.66, 2.104, 17.456], [2.897, 5.798, 19.078], [4.46, 2.898, 23.275], [6.172, 5.879, 19.132], [9.291, 4.639, 14.455], [9.717, 3.223, 21.46], [7.957, 0.461, 23.216], [1.017, 4.534, 19.506], [0.97, 5.71, 23.223], [0.963, 9.59, 21.746], [9.582, -0.4, 17.728], [2.719, 5.754, 21.266], [2.713, 8.478, 21.464], [9.714, 5.75, 21.269], [7.966, 5.71, 23.224], [7.977, 4.576, 19.484], [6.265, 0.724, 19.235], [6.212, 0.5, 21.26], [4.465, 8.147, 23.272], [6.215, 7.002, 22.851], [8.03, 9.859, 19.664], [8.209, 9.156, 15.88], [9.714, 7.006, 22.848], [9.764, 4.601, 17.593], [4.486, 4.634, 19.671], [6.212, 1.752, 22.844], [7.966, 4.34, 21.751], [4.464, 5.707, 23.228], [1.212, 6.993, 19.28], [4.664, 1.615, 18.343], [0.674, 8.702, 15.127], [7.865, 1.963, 19.249], [2.284, -0.168, 15.63], [9.415, 8.142, 14.89], [4.848, 2.589, 15.582], [4.477, 3.974, 16.762], [9.181, 6.367, 15.135], [0.844, 8.525, 18.345], [-0.015, 2.093, 12.94], [7.924, 3.737, 15.49], [0.972, 1.939, 19.411], [1.653, 8.102, 13.679], [5.242, 1.108, 16.553], [4.37, -0.446, 16.244], [2.789, 4.262, 17.532], [5.892, 3.7, 13.89], [4.169, 9.714, 11.204], [2.423, 9.367, 17.782], [3.758, 6.645, 15.459], [4.633, 5.131, 15.268]]}, "run_times": ["melt and quench of 2 cells with the learned potential PET-MAD, 64 runs (164 atoms): 2,656 to 9,174 s each on 4 vCPUs (AMD EPYC, Intel Xeon).", "r²SCAN relaxation, 128 runs (164 atoms): 116 to 869 s each on 16 vCPUs (AMD EPYC, Intel Xeon).", "HSE06 single point, 4 runs (164 atoms): 796 to 1,583 s each on 16 vCPUs (Intel Xeon)."]}